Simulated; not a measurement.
{"formula": "CrTeSe4", "space_group": "C2/m", "property": "Bader charges", "method": {"name": "r²SCAN+rVV10, with Bader's analysis of the density", "program": "our DFT code", "known_error": "In our tests on over 100 crystals, our DFT code's and VASP's mean charges of an element differed by 0.01 e in the median, and by about 0.3 e at most, in perchlorates, where our DFT code's match a calculation with all the electrons."}, "notes": ["Sites are numbered by element in the order of the structure's list, and are given only where an element's atoms differ by 0.05 e or more.", "A Bader charge is not an oxidation state: in a salt it's usually smaller, and in an alloy it also counts how the atoms share the space.", "Our own script averages the atoms' charges, and gives any maximum of the density on a bond between two like atoms of a non-metal or metalloid to those atoms.", "Electrons between the atoms, as in an electride, count as an atom's unless the density has a maximum there.", "The values leave out spin–orbit coupling.", "The remaining notes are on the crystal's structure and ground state.", "r²SCAN+rVV10 can give a metal moments that are too large, or that the real one lacks, and can choose the wrong order."], "caution": "The crystal's structure or ground state is in some doubt; see the notes after the results.", "values": {"mean_charges_e": {"Cr": 1.25, "Te": 0.92, "Se": -0.54}, "charges_of_unlike_sites_e": {"Se1": -0.5, "Se2": -0.59}, "mean_basin_volumes_Å3": {"Cr": 10.7, "Te": 20.8, "Se": 28.5}}, "structure": {"cell": {"a": 13.38, "b": 3.734, "c": 6.553, "beta": 117.47}, "sites": [["Cr", "2a", 0, 0, 0], ["Te", "2d", 0, 0.5, 0.5], ["Se", "4i", 0.1307, 0, 0.8179], ["Se", "4i", 0.38, 0, 0.7372]], "relaxed_in": "r²SCAN+rVV10", "starting_structure": "a calculated one from the Alexandria database"}, "ground_state": {"method": "r²SCAN+rVV10", "program": "our DFT code", "energy_above_hull_meV_per_atom": 19, "magnetic_order": "antiferromagnetic", "kind_of_order_is_decided_in_this_method": false}, "notes_on_the_results": {"notes": ["The remaining notes are on the crystal's structure and ground state.", "Another structure of this formula, one from Alexandria in space group P2/m, lies 5 meV per atom below the crystal.", "The magnetic order is undecided, since the lowest states are too close to rank with confidence.", "The ground state's bands, in r²SCAN+rVV10, touch or overlap only slightly, and that functional can close a real gap."]}, "run_times": {"this_property": ["Our DFT code, r²SCAN+rVV10 single point with Bader charges (12 atoms, 324 k-points, spin-polarised): 54 s on 16 vCPUs (AMD EPYC)."]}}